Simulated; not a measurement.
{"formula": "Yb2Ni21B6", "space_group": "Fm-3m", "property": "magnetic ground state among collinear orders", "method": {"name": "r²SCAN", "program": "dft", "known_error": "On compounds of Ce, Yb and the actinides in our tests, it told rightly whether a magnet has a net moment or is an antiferromagnet in 29 of 41, and gave moments to 30 of 43 that have no magnetic order. Its competing phases and elements may have used any of our builds. Put on one zero, their energies agreed within 0.13 meV per atom in nine of ten, but about one magnetic run in fifty ended in another state."}, "notes": ["The moments are spins alone, and a site's is that within a sphere whose radius is about 0.4 of its atom's shortest bond.", "A label such as Ni1 counts that element's sites, in the structure's order.", "The values with spin–orbit coupling rest on a further run, with no atom moved and the spins started along c. All the others leave it out.", "Moments that are too large can reverse the polarisation's sign, as they do in iron.", "r²SCAN binds trivalent Yb too weakly, by about 0.6 eV for each Yb atom beyond its usual error, and divalent YbCl₂ by 0.4, in our tests against measurement. It also puts Yb's filled 4f levels too high, which narrows the gap of a compound of divalent Yb or closes it.", "In our tests r²SCAN made most magnetic metals' net moments too large, a few by over half. A weak moment can be several times too large, and even a large one may not be real."], "caution": "Some of these results are doubtful; see the notes after them.", "structure": {"cell": {"a": 10.556}, "sites": [["Yb", "8c", 0.25, 0.25, 0.25], ["Ni", "4a", 0, 0, 0], ["Ni", "32f", 0.3876, 0.3876, 0.3876], ["Ni", "48h", 0, 0.1681, 0.1681], ["B", "24e", 0.2712, 0, 0]], "relaxed_in": "r²SCAN", "starting_structure": "a calculated one from the Materials Project"}, "values": {"magnetic_order": "ferromagnetic", "kind_of_order_is_decided_in_this_method": false, "net_moment_μB_per_formula_unit": 2.6, "magnetisation_T": 0.1, "site_moments_μB": {"Yb": 0.63, "Ni1": 0.49, "Ni3": 0.08}, "spin_polarisation_at_fermi_level_percent": -53, "with_spin_orbit": {"sizes_of_spin_moments_μB": {"Yb": 0.4, "Ni": {"from": 0.0, "to": 0.48}}, "net_spin_moment_μB_per_formula_unit": 2.2}, "without_it_on_the_same_k_points": {"sizes_of_spin_moments_μB": {"Yb": 0.63, "Ni": {"from": 0.01, "to": 0.45}}, "net_spin_moment_μB_per_formula_unit": 2.48}, "list_of_orders": [{"order": "spins opposed in none of the Ni1–Ni1 pairs at 7.46 Å, all of the Yb–Yb pairs at 5.28 Å and half of the Ni1–Yb pairs at 4.57 Å", "energy_meV_per_magnetic_atom": -0.4}, {"order": "spins opposed in none of the Ni1–Ni1 pairs at 7.46 Å, none of the Yb–Yb pairs at 5.28 Å and all of the Ni1–Yb pairs at 4.57 Å", "energy_meV_per_magnetic_atom": 0}, {"order": "spins opposed in half of the Ni1–Ni1 pairs at 7.46 Å, half of the Yb–Yb pairs at 5.28 Å and 1/4 of the Ni1–Yb pairs at 4.57 Å", "energy_meV_per_magnetic_atom": 0.4}]}, "ground_state": {"method": "r²SCAN", "program": "dft", "energy_above_hull_meV_per_atom": 16}, "notes_on_the_results": {"notes": ["By their coarse meshes of k-points, the list's energies can be several meV off.", "The polarisation is averaged over about 0.1 eV, and is negative since it favours the minority spin.", "The magnetic order is undecided, since the lowest states are too close to rank with confidence. One of them has opposed spins and no net moment, and the values are for another.", "This is the lowest state found from eight collinear starts. The list's distances and energies, per magnetic atom, are from rougher runs with fewer k-points, on the structure relaxed from parallel spins. With the full k-points, and relaxed only where that promised a gain, none of them lies lower. The list leaves out further states, from +1.3 up. The atoms that count as magnetic here are all of the Yb and 5% of the Ni.", "Spin–orbit coupling takes the ground state's density of states at the Fermi level from 0.84 to 1.11 per eV per atom. So large a change may come from a sharp peak, and is then unreliable."]}}